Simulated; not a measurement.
{"formula": "Cs2S2O7", "space_group": "C2/c", "property": "relaxed structure and formation energy", "method": {"name": "r²SCAN", "program": "dft", "known_error": "On oxides and halides in our tests, it missed measured formation enthalpies by 0.07 eV per atom and volumes by 1% on average. Its competing phases and elements may have used any of our builds. Put on one zero, their energies agreed within 0.13 meV per atom in nine of ten, but about one magnetic run in fifty ended in another state."}, "notes": ["A learned potential took the relaxation's first steps, and DFT finished it. No distortion of lower symmetry was looked for, except any that an order of spins or orbitals brings, so the crystal may be unstable against one.", "The hull is built from a list of measured and predicted phases of these elements, in the same method. Most of those were relaxed by a learned potential and then loosely by DFT, which in a few left the potential's cell as it was.", "A label such as O1 counts that element's sites, in the structure's order.", "The formation energy is relative to bcc Cs, orthorhombic S₈ and O₂ molecules.", "The gap in r²SCAN is typically 20 to 30% too narrow, by our tests."], "caution": "Some of these results are doubtful; see the notes after them.", "values": {"formation_energy_eV_per_atom": -1.805, "energy_above_hull_meV_per_atom": 0, "cohesive_energy_eV_per_atom": 4.27, "band_gap_eV": 6.0, "gap_is_direct": true, "least_direct_gap_eV": 6.0, "density_g_per_cm3": 3.43, "volume_Å3_per_atom": 19.44, "magnetic_order": "none", "dimensions_of_bonding": 3, "is_polar": false, "nearest_neighbours_Å": {"S–O": 1.45, "Cs–O": 3.05}, "neighbours": {"Cs": "10 O (8 at 3.05 to 3.41 and 2 at 3.85 to 3.96 Å) [1 more O at 4.19 Å]", "S": "4 O (3 at 1.45 and 1 at 1.65 Å)", "O1": "2 S at 1.65 Å (124° apart)", "O2": "1 S at 1.45 Å and 3 Cs (1 at 3.13, 1 at 3.14 and 1 at 3.37 Å)", "O3": "1 S at 1.45 Å and 3 Cs (1 at 3.05 and 2 at 3.11 Å)", "O4": "1 S at 1.45 Å and 3 Cs (1 at 3.10, 1 at 3.41 and 1 at 3.85 Å)"}, "shortest_distances_of_other_pairs_Å": {"Cs–S": 3.8}, "lowest_mixture_of_other_formulas": [{"formula": "Cs2S5O16", "space_group": "P2_1", "share_of_atoms": 0.523, "formation_energy_eV_per_atom": -1.485, "structure_is_from": "OQMD"}, {"formula": "Cs2SO4", "space_group": "Pnma", "share_of_atoms": 0.477, "formation_energy_eV_per_atom": -2.043, "structure_is_from": "the Materials Project"}], "energy_above_that_mixture_meV_per_atom": -54}, "structure": {"cell": {"a": 13.516, "b": 7.917, "c": 7.995, "beta": 90.56}, "sites": [["Cs", "8f", 0.144, 0.1609, 0.3313], ["S", "8f", 0.0946, 0.312, 0.8397], ["O", "4e", 0, 0.5895, 0.25], ["O", "8f", 0.0538, 0.2093, 0.9726], ["O", "8f", 0.1401, 0.2118, 0.7088], ["O", "8f", 0.1539, 0.4537, 0.895]], "relaxed_in": "r²SCAN", "before_relaxation": {"source": "a guess, made by putting other elements into another crystal's structure, and relaxing or resizing it with learned potentials", "space_group": "C2/c", "cell": {"a": 13.371, "b": 7.942, "c": 8.031, "beta": 93.32}, "sites": [["Cs", "8f", 0.1443, 0.1628, 0.3337], ["S", "8f", 0.098, 0.309, 0.8407], ["O", "4e", 0, 0.5923, 0.25], ["O", "8f", 0.0596, 0.2066, 0.9724], ["O", "8f", 0.1406, 0.2091, 0.7107], ["O", "8f", 0.1592, 0.4506, 0.8964]]}}, "notes_on_the_results": {"notes": ["Through its 4 O, S shares a corner with 1 S (S–O–S 124°). That count leaves out Cs.", "Another structure of this formula, one built by analogy with a form of Na₂S₂O₇, in space group P-1, lies 4 meV per atom below the crystal, which counts as a tie, and has nearly the same volume.", "The relaxed crystal is itself among the listed phases, one built by analogy with a form of K₂S₂O₇.", "No moments survive from a start with parallel spins.", "The band gap is direct, at Γ."]}, "run_times": {"relaxation_and_ground_state": ["The learned potential PET-MAD, first guess at the structure, which DFT may not use (22 atoms): 24 s on 4 vCPUs (AMD EPYC).", "r²SCAN single point (22 atoms, 24 k-points, spin-polarised): 30 s on 4 vCPUs (Intel Xeon).", "r²SCAN single point (22 atoms, 90 k-points): 5 s on 16 vCPUs (AMD EPYC).", "r²SCAN relaxation (22 atoms, 24 k-points, 11 steps): 9 s on 16 vCPUs (AMD EPYC).", "r²SCAN single point with band energies, 2 runs (22 atoms, 24 k-points): 5 s (bands at 22 k-points) and 9 s (bands at 77 k-points) on 16 vCPUs (AMD EPYC).", "Together these used 11 vCPU-minutes."]}}